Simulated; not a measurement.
{"reaction": "Sn(OH)2 → Sn(OH) + OH", "what": "Loss of OH from dihydroxotin as a radical, in the gas", "ligands": {"OH": "hydroxo"}, "about": "Each species is calculated as one uncharged molecule in vacuum, in its lowest form found, whatever its form in a real solid, liquid or vapour. Molecules are chosen to fill series, and some have never been made.", "series": ["Loss of OH from M(OH)2 as a radical, in the gas", "Loss of X from SnX2 as a radical, in the gas", "Loss of OH from Sn(OH)ₙ as a radical, in the gas"], "method": {"program": "The DFT code, in Gaussian basis sets, with all electrons and scalar relativity (X2C).", "structures": "Shapes, conformers and spins were searched with the learned potential OrbMol-v2. The lowest few of each spin were then relaxed in PBE0-D3(BJ), which also gave the harmonic vibrations. That used x2c-TZVPPall on C and H, and the energies' basis on other atoms.", "energies": "Single points on those structures, each with a search for lower electronic states, in x2c-TZVPPall (quadruple zeta from K on) with added diffuse functions, and with no counterpoise correction. Open shells are unrestricted, and so is a singlet where that lowers it. Each species has the spin that is lowest in ωB97M-V, which is the main method. ωB97M(2) is a double hybrid.", "CCSD(T)": "On restricted Hartree–Fock orbitals, in x2c-TZVPPall, plus MP2's change on going to x2c-QZVPPall with added diffuse functions. Hf to Hg instead have cc-pwCVTZ-PP and cc-pwCVQZ-PP, with core potentials. The valence is correlated, with any shells just under it, and the rest is frozen. It isn't extrapolated to a complete basis.", "thermal_terms": "An ideal gas at 1 bar, of rigid rotors with PBE0-D3(BJ)'s unscaled harmonic vibrations. The entropy of modes under about 100 cm⁻¹ is damped by Grimme's formula. Only one conformer counts, so entropies and free energies of floppy molecules are rough. All the methods share these terms, and the spin–orbit shift.", "charges_and_bond_orders": "Intrinsic charges and spin populations come from the DFT code's own form of intrinsic atomic orbitals, and bond orders are Wiberg–Mayer indices in similar orbitals.", "spin_orbit_coupling": "Its shift is that of self-consistent two-component PBE0, in a triple-zeta basis with spin–orbit core potentials on heavy atoms. A light degenerate radical has its first-order lowering instead, and a free F, Cl or Br atom has its hydride's shift plus that lowering (an atom's from the DFT code's built-in PBE atom)."}, "check_against_measurements": "This reaction counts as unchecked, as the check had too few cases like it. On 36 measured main-group bond enthalpies (nearly all to H, halogens or alkyls, and none of them to Ga or In), ωB97M-V is off by a mean of 10 kJ/mol (3.1%), and passes the marks that were set beforehand.", "check_of_the_search": "Of 139 random reactions that were searched again, with 2.5 times the effort and other random starts, 0 of 263 species and 2 of 32 saddles came out over 4 kJ/mol lower. The largest fall in a barrier was 41 kJ/mol (13%). The reaction enthalpies moved by a mean of 0.1 kJ/mol (0.04%). That leaves out 1 whose repeat hadn't ended.", "products_less_reactants": {"enthalpy_at_298_K_kJ_per_mol": {"ωB97M-V": 399.9, "PBE0-D3(BJ)": 389.8, "r²SCAN-D4": 396.4, "ωB97M(2)": 406.9, "CCSD(T)": 400.8}, "agreement": "The 5 values agree on its sign. They span 17 kJ/mol, or 4% of ωB97M-V's.", "its_parts_kJ_per_mol": {"ωB97M-V electronic energy": 417.8, "spin–orbit shift": -8.4, "PBE0-D3(BJ) zero-point energy": -15.0, "heating to 298 K": 5.5}, "PBE0-D3(BJ)_entropy_at_298_K_J_per_mol_K": 146, "ωB97M-V_Gibbs_energy_at_1_bar_kJ_per_mol": {"298 K": 356, "500 K": 327, "700 K": 298}, "D3(BJ)_dispersion's_part_of_PBE0's_value_kJ_per_mol": 3.2}, "the_broken_bond_in_PBE0-D3(BJ)": {"ligand": "OH", "distances_Å": {"Sn–O": 1.989}, "bond_order": 0.84, "relaxed_force_constant_N_per_m": 290, "ligand's_intrinsic_charge_e": -0.5, "ligand's_Bader_charge_e": -0.67, "electronic_energy_to_part_the_unrelaxed_fragments_kJ_per_mol": 408, "their_relaxation_afterwards_kJ_per_mol": {"the rest": -1, "the ligand": 0}}, "ceilings_on_the_rate": {"method": "A rough ceiling, as no path was searched: the equilibrium constant, times the rate at which the two products would rejoin if every collision of hard spheres 5 Å across did so, and at most kT/h. A barrier to rejoining, a change of spin or the need to line up makes the real rate lower, perhaps by powers of ten. It's the forward rate alone, in the high-pressure limit, so a small molecule at a reactor's pressure can be far slower, and a surface far faster. The rates aren't checked against measurements, and an error of 10 kJ/mol changes one 8-fold at 300 °C. The methods share their entropies, whose error can be tenfold too, and isn't in the spread.", "200 °C": {"log10_of_the_rate_per_s": {"ωB97M-V": -26.5, "PBE0-D3(BJ)": -25.4, "r²SCAN-D4": -26.1, "ωB97M(2)": -27.3, "CCSD(T)": -26.6}, "spread_across_methods_in_powers_of_ten": 1.9, "in_ωB97M-V": {"set_by": "the products' parting", "ΔH_kJ_per_mol": 400, "log10_of_the_prefactor_of_exp(−ΔH/RT)_per_s": 17.6}}, "300 °C": {"log10_of_the_rate_per_s": {"ωB97M-V": -18.9, "PBE0-D3(BJ)": -17.9, "r²SCAN-D4": -18.5, "ωB97M(2)": -19.5, "CCSD(T)": -18.9}, "spread_across_methods_in_powers_of_ten": 1.6, "in_ωB97M-V": {"set_by": "the products' parting", "ΔH_kJ_per_mol": 399, "log10_of_the_prefactor_of_exp(−ΔH/RT)_per_s": 17.5}}, "400 °C": {"log10_of_the_rate_per_s": {"ωB97M-V": -13.5, "PBE0-D3(BJ)": -12.7, "r²SCAN-D4": -13.2, "ωB97M(2)": -14.0, "CCSD(T)": -13.6}, "spread_across_methods_in_powers_of_ten": 1.3, "in_ωB97M-V": {"set_by": "the products' parting", "ΔH_kJ_per_mol": 398, "log10_of_the_prefactor_of_exp(−ΔH/RT)_per_s": 17.4}}}, "species": [{"species": "Sn(OH)2", "name": "dihydroxotin", "formula": "H2O2Sn", "spin": "singlet", "spins_tried": ["singlet", "triplet"], "starts_relaxed": {"by the learned potential": 38, "by DFT, until clearly higher": 8}, "in_PBE0-D3(BJ)": {"bonds_to_the_centre": [{"ligand": "OH", "count": 1, "distances_Å": {"Sn–O": 1.989}, "bond_order": 0.84, "relaxed_force_constant_N_per_m": 290, "ligand's_intrinsic_charge_e": -0.5}, {"ligand": "OH", "count": 1, "distances_Å": {"Sn–O": 1.969}, "bond_order": 0.88, "relaxed_force_constant_N_per_m": 315, "ligand's_intrinsic_charge_e": -0.49}], "angles_degrees": {"O–Sn–O": [92]}, "centre's_charge_e": {"intrinsic": 0.99, "Bader": 1.31}, "dipole_moment_D": 2.5, "highest_filled_level_eV": -7.54, "orbital_gap_eV": 5.51, "zero_point_energy_kJ_per_mol": 68.7, "entropy_at_298_K_J_per_mol_K": 297, "strongest_harmonic_infrared_bands_[cm⁻¹,km/mol]": [[360, 125], [448, 68], [582, 128], [618, 96], [729, 79]], "atoms_Å": "Sn 0.000 0.000 0.000; O 1.765 0.188 -0.897; H 2.091 1.079 -1.030; O 0.070 -1.964 -0.115; H 0.875 -2.278 -0.539"}}, {"species": "Sn(OH)", "name": "hydroxotin", "formula": "HOSn", "spin": "doublet", "⟨S²⟩_in_ωB97M-V": 0.753, "spins_tried": ["doublet", "quartet"], "starts_relaxed": {"by the learned potential": 18, "by DFT, until clearly higher": 6}, "in_PBE0-D3(BJ)": {"bonds_to_the_centre": [{"ligand": "OH", "count": 1, "distances_Å": {"Sn–O": 1.985}, "bond_order": 0.94, "relaxed_force_constant_N_per_m": 295, "ligand's_intrinsic_charge_e": -0.47}], "centre's_charge_e": {"intrinsic": 0.47, "Bader": 0.65}, "centre's_intrinsic_spin_population": 0.98, "dipole_moment_D": 1.52, "highest_filled_level_eV": -4.66, "orbital_gap_eV": 2.07, "zero_point_energy_kJ_per_mol": 31.2, "entropy_at_298_K_J_per_mol_K": 260, "strongest_harmonic_infrared_bands_[cm⁻¹,km/mol]": [[593, 124], [727, 56], [3894, 86]], "atoms_Å": "Sn 0.000 0.000 0.000; O -0.585 0.883 -1.679; H -0.469 1.835 -1.704"}}, {"species": "OH", "name": "hydroxyl radical", "formula": "HO", "smiles": "[OH]", "spin": "doublet", "⟨S²⟩_in_ωB97M-V": 0.753}], "run_times": ["search over shapes, conformers and spins, with the learned potential OrbMol-v2, 3 runs (2 to 5 atoms): 12 to 41 s each on 4 vCPUs (AMD EPYC, Intel Xeon).", "PBE0-D3(BJ) relaxations and vibrations, in the DFT code, 3 runs (2 to 5 atoms): 5 to 242 s each on 4 vCPUs (AMD EPYC).", "single points in four functionals, with PBE0's charges and bond orders, in the DFT code, 3 runs (2 to 5 atoms): 8 to 60 s each on 4 vCPUs (AMD EPYC).", "PBE0 single points without and with spin–orbit coupling, in the DFT code, 3 runs (2 to 5 atoms): 4 to 19 s each on 4 vCPUs (AMD EPYC).", "CCSD(T) in a triple-zeta basis, and MP2 in a quadruple-zeta one, in the DFT code (5 atoms): 10 s on 8 vCPUs (AMD EPYC).", "CCSD(T) in a triple-zeta basis, and MP2 in a quadruple-zeta one, in the DFT code, 2 runs (2 to 3 atoms): 3 to 28 s each on 4 vCPUs (AMD EPYC).", "PBE0-D3(BJ) single points of the two unrelaxed fragments, in the DFT code (3 atoms): 10 s on 4 vCPUs (AMD EPYC)."]}